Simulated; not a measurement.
{"formula": "RbNaLiSb", "space_group": "R3m", "property": "refractive index and optical absorption", "method": {"name": "r²SCAN+rVV10 by independent particles, moved to HSE06's gap, without excitons, local fields, phonons or spin–orbit coupling", "program": "dft", "known_error": "In our tests on 54 crystals with direct gaps over 1.2 eV, it missed the refractive index measured below the gap by 3% on average, while Abbe numbers were about a quarter too high, and absorption near the edge was often only half the measured."}, "notes": ["If p, d or f levels of Sb form a band edge, spin–orbit coupling mixes them, which can shrink the spread between polarisations.", "The remaining notes are on the crystal's structure and ground state.", "With spin–orbit coupling a gap in r²SCAN+rVV10 is usually too narrow, so it needn't be nearer the real one than the gap without."], "caution": "Some of these results are doubtful; see the notes after them.", "values": {"refractive_index_at_long_wavelengths": 2.57, "electronic_permittivity": 6.62, "refractive_index_at_589_nm": 3.18, "refractive_index_at_589_nm_by_polarisation": {"across c": 3.05, "along c": 3.45}, "birefringence_at_long_wavelengths": 0.039, "birefringence_at_589_nm": 0.397, "abbe_number": null, "onset_of_direct_absorption_at_1_per_μm_eV": 0.76, "onset_above_band_gap_eV": 0.09, "onset_of_direct_absorption_at_10_per_μm_eV": 2.19, "direct_absorption_at_589_nm_per_μm": 8.9, "efficiency_of_an_ideal_solar_cell_0.5_μm_thick_by_direct_absorption_percent": 19.9}, "structure": {"cell": {"a": 5.046, "c": 19.037}, "sites": [["Rb", "3a", 0, 0, 0], ["Na", "3a", 0, 0, 0.1837], ["Li", "3a", 0, 0, 0.4653], ["Sb", "3a", 0, 0, 0.7971]], "relaxed_in": "r²SCAN+rVV10", "starting_structure": "a calculated one from the Alexandria database"}, "ground_state": {"method": "r²SCAN+rVV10", "program": "dft", "energy_above_hull_meV_per_atom": 59, "magnetic_order": "none"}, "notes_on_the_results": {"notes": ["Every transition is moved up by 0.23 eV, which makes the least direct gap 0.72 eV, as in HSE06. The band gap in HSE06 is 0.68 eV, and without phonons nothing is absorbed between the two.", "The transition across r²SCAN+rVV10's least direct gap, at Γ, is allowed: its Kane energy 2|p|²/m is 1.72 eV, as a mean over polarisations (2.6 across c and 0.00 along c). That is summed over the 2 transitions within about 0.03 eV of the lowest.", "Some polarisation reaches 1 per μm at 0.74 eV, and at 1.51 eV all of them do, a spread of 0.77 eV. By axis, it is first reached at 0.74 eV across c and 1.51 eV along c.", "Up to 8 eV, the mean ε₂, smoothed by 0.1 eV, has peaks of 14 at 2.6 eV, 9.6 at 3.8 eV and 8.0 at 4.4 eV.", "Light of 589 nm lies above the direct gap, so the index there is the real part of a complex one, which we haven't tested and which can change fast with the wavelength. The mean index rises by 0.5956 from 656 to 486 nm, for an Abbe number of 3.7, which doesn't count, since the crystal absorbs at or near those wavelengths.", "Sunlight (AM1.5G) offers 61.1 mA/cm² above the band gap of 0.68 eV, of which a film 500 nm thick on a mirror, with no reflection at its front, absorbs 54.1. With only the radiative loss of a perfect absorber with that gap, a film's efficiency would be 19.9%.", "Spin–orbit coupling, which is left out, narrows the least direct gap by 0.19 eV, and may move the onsets by as much. The absorption at 589 nm could then be much stronger.", "The onsets share the error of HSE06's gap. In our tests on 27 semiconductors to which it gave under 1 eV, HSE06 missed the measured gap by 0.2 eV on average.", "The remaining notes are on the crystal's structure and ground state.", "In r²SCAN+rVV10, a gap as narrow as this crystal's is often half the real one, or less."]}, "run_times": {"this_property": ["HSE06 single point with band energies (4 atoms, 128 k-points, bands at 1 k-point): 5 s on 16 vCPUs (AMD EPYC).", "r²SCAN+rVV10 single point with independent-particle optics (4 atoms, 245 k-points, 43 bands, k·p interpolation between the k-points): 31 s on 4 vCPUs (Intel Xeon).", "r²SCAN+rVV10 single point with independent-particle optics (4 atoms, 245 k-points, 1 k-point for the optics, 7 empty bands): 24 s on 4 vCPUs (Intel Xeon).", "Together these used 5.0 vCPU-minutes."]}}